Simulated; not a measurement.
{"formula": "YZrPd6", "space_group": "P4/mmm", "property": "relaxed structure and formation energy", "method": {"name": "r²SCAN", "program": "dft", "known_error": "On alloys and other crystals with few anions or none in our tests, it missed measured formation enthalpies by 0.05 eV per atom and volumes by 1.5% on average. Its competing phases and elements may have used one too. Put on one zero, their energies agreed within 0.13 meV per atom in nine of ten, but about one magnetic run in fifty ended in another state."}, "notes": ["A learned potential took the relaxation's first steps, and DFT finished it. No distortion of lower symmetry was looked for, except any that an order of spins or orbitals brings, so the crystal may be unstable against one.", "The hull is built from a list of measured and predicted phases of these elements, in the same method. Most of those were relaxed by a learned potential and then loosely by DFT, which in a few left the potential's cell as it was.", "In our tests the cohesive energies of 22 transition metals missed by 0.4 eV per atom on average, and a compound carries its elements' errors in proportion.", "The states at the Fermi level are averaged over about 0.1 eV.", "A label such as Pd1 counts that element's sites, in the structure's order.", "The formation energy is relative to hcp Y (ferromagnetic in r²SCAN, unlike the real metal; the moments lower that metal by about 40 meV per Y atom), ω-Zr (lower in r²SCAN than its usual form) and fcc Pd (ferromagnetic in r²SCAN, unlike the real metal; the moments lower that metal by about 10 meV per Pd atom).", "Our list of phases has no other structure of this formula, so none was compared."], "values": {"formation_energy_eV_per_atom": -0.882, "energy_above_hull_meV_per_atom": 0, "cohesive_energy_eV_per_atom": 5.18, "band_gap_eV": 0.0, "states_at_fermi_level_per_eV_per_atom": 0.19, "unenhanced_sommerfeld_coefficient_mJ_per_K2_per_mol_of_atoms": 0.44, "density_g_per_cm3": 10.27, "volume_Å3_per_atom": 16.54, "magnetic_order": "none", "dimensions_of_bonding": 3, "is_polar": false, "nearest_neighbours_Å": {"Pd–Pd": 2.81, "Zr–Pd": 2.81, "Y–Pd": 2.86}, "neighbours": {"Y": "12 Pd (4 at 2.86 and 8 at 2.92 Å) [cuboctahedron]", "Zr": "12 Pd (8 at 2.81 and 4 at 2.86 Å) [cuboctahedron]", "Pd1": "4 Y at 2.86 Å and 8 Pd at 2.92 Å [cuboctahedron]", "Pd2": "8 Pd at 2.81 Å and 4 Zr at 2.86 Å [cuboctahedron]", "Pd3": "2 Zr at 2.81 Å, 8 Pd (2 at 2.81, 4 at 2.86 and 2 at 2.92 Å) and 2 Y at 2.92 Å [cuboctahedron]"}, "lowest_mixture_of_other_formulas": [{"formula": "Y2ZrPd9", "space_group": "P4/mmm", "share_of_atoms": 0.5, "formation_energy_eV_per_atom": -0.882, "structure_is_from": "Alexandria"}, {"formula": "YZr2Pd9", "space_group": "P4/mmm", "share_of_atoms": 0.5, "formation_energy_eV_per_atom": -0.874, "structure_is_from": "Alexandria"}], "energy_above_that_mixture_meV_per_atom": -5}, "structure": {"cell": {"a": 4.041, "c": 8.101}, "sites": [["Y", "1a", 0, 0, 0], ["Zr", "1b", 0, 0, 0.5], ["Pd", "1c", 0.5, 0.5, 0], ["Pd", "1d", 0.5, 0.5, 0.5], ["Pd", "4i", 0, 0.5, 0.2596]], "relaxed_in": "r²SCAN", "before_relaxation": {"source": "a calculated one from the Alexandria database", "space_group": "P4/mmm", "cell": {"a": 4.081, "c": 8.167}, "sites": [["Y", "1a", 0, 0, 0], ["Zr", "1b", 0, 0, 0.5], ["Pd", "1c", 0.5, 0.5, 0], ["Pd", "1d", 0.5, 0.5, 0.5], ["Pd", "4i", 0, 0.5, 0.2593]]}}, "notes_on_the_results": {"notes": ["The relaxed crystal is itself among the listed phases, one from Alexandria.", "No lower state came from starting with parallel spins."]}, "run_times": {"relaxation_and_ground_state": ["The learned potential PET-MAD, first guess at the structure, which DFT may not use (8 atoms): 13 s on 4 vCPUs (AMD EPYC).", "r²SCAN single point, 5 runs (8 atoms): from 7 s (216 k-points, light settings) to 17 s (648 k-points) on 4 vCPUs (AMD EPYC), summing to 50 s.", "r²SCAN relaxation (8 atoms, 294 k-points, 4 steps): 18 s on 4 vCPUs (AMD EPYC).", "r²SCAN relaxation (8 atoms, 648 k-points, 4 steps): 9 s on 16 vCPUs (AMD EPYC).", "r²SCAN single point with band energies (8 atoms, 384 k-points, bands at 160 k-points): 15 s on 4 vCPUs (AMD EPYC).", "Together these used 8.8 vCPU-minutes."]}}